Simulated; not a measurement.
{"material": "amorphous Zr₁O₁.₄₅N₀.₃₆ on InGaSb₂", "family": "amorphous insulators on silicon, germanium and other cubic channels", "design": {"channel": "InGaSb2", "host": "Zr", "guest": null, "share": 0.4, "nitrogen": 0.2}, "what": "one periodic stack of amorphous Zr₁O₁.₄₅N₀.₃₆ and InGaSb₂(001), with two interfaces", "formula": "Ga24In24Zr59N24O94Sb40", "method": "A stack is periodic, with two abrupt interfaces on InGaSb₂(001), and has no native oxide, interlayer, hydrogen or fixed charge. Both of the channel's faces end in Ga and In. The insulator has just enough extra anions to take the electrons of the faces' cut bonds. The channel is an unstrained, ordered cell of eight atoms, and not a random alloy. The insulator was melted and quenched between the faces by the learned potential PET-MAD, with every mass set to 25 u, under restraints that keep the channel whole, its back bonds free of anions, the anions apart and the film unpolarised. Then r²SCAN relaxed it for up to about eight steps at one k-point, with the channel's inner planes held, and lined up the two sides by the potentials at their atoms. The insulator's edges are medians over 6 cells of the glass alone, which PET-MAD quenched and r²SCAN relaxed. They are from PBE0 with 1/ε∞ of exact exchange, in one snapshot of PET-MAD's zero-point and 300 K vibrations. The channel's edges are HSE06's at r²SCAN's lattice, with the valence edge raised as spin–orbit coupling raises r²SCAN's. The code is our DFT code, but for the channel's lattice and spin–orbit shift and the glass's ε∞, which are VASP's.", "check_against_measurements": {"summary": "This method failed its check, against internal photoemission from one group on 12 channels and photoemission from seven groups on silicon. Between channels, a change in the insulator's conduction edge over the channel's valence edge was 0.68 eV off (root mean square), where 0.5 was allowed and predicting no change gives 0.70. A change of insulator was 0.69 eV off for electrons, against 0.64, and 0.87 for holes, against 0.92. Without silica, both were about twice as far off as predicting no change. Against internal photoemission, the conduction edges of insulators other than silica lay 0.5 eV too low on silicon, on average, and 0.5 eV too high on germanium. Barriers for holes were 0.7 eV too high on average, and Al₂O₃'s and HfO₂'s on silicon 0.9 to 2.3 eV too high. Nine of the alloy channels weren't compared, SiGe among them. The channel's gap, which the barrier for electrons subtracts, is unchecked, as are the density, the permittivity and the bonds.", "properties": {}}, "caveats": ["The potential feels no long-range field, and it sets where the ions near the interface end up, and so the interface's dipole. Melting eight pairs again in r²SCAN moved their mean barriers by up to 0.7 eV, and the standard errors leave that out.", "A stack has a gap if r²SCAN gives it over 0.3 eV at its one k-point. The others are averaged in, and the mean is unsound if they are the majority.", "By our own rule, a cell is partly crystallised if its cations' strongest Bragg peak is over half a perfect crystal's. Glassy ones have 0.15 to 0.4 of it, and some lie between.", "The hybrid's gaps of these glasses can miss those of real films by about 2 eV either way. Silica's is 9.9 eV against a measured 8.9 (Afanas'ev and Stesmans, 2000)."], "caution": "Some of these results are doubtful; see the notes after them.", "this_stack": {"electron_barrier_ev": 2.183, "hole_barrier_ev": 1.835, "r2scan_gap_at_one_k_point_ev": 1.06}, "mean_of_all_stacks": {"electron_barrier_ev": 2.057, "hole_barrier_ev": 1.962, "percent_with_a_gap": 100.0}, "partly_crystallised": false, "strongest_bragg_peak_of_the_cations": 0.298, "mean_atom_of_the_channel_faces": {"bonds_to_insulator_anions": 1.875, "bonds_to_insulator_cations": 0.125, "bonds_along_the_face": 0.0, "share_with_under_four_bonds": 0.125}, "largest_force_left_ev_angstrom": 0.092, "quench_ps": 13.8, "structure_from_learned_potential": {"lattice_angstrom": [[12.697, 0.0, 0.0], [0.0, 12.697, 0.0], [0.0, 0.0, 33.006]], "sites_fractional": [["Ga", 0.9978, 0.9915, 0.4809], ["In", 0.2619, 0.2361, 0.488], ["Ga", 0.973, 0.4761, 0.4763], ["In", 0.2657, 0.7836, 0.4786], ["Ga", 0.4727, 0.9865, 0.4742], ["In", 0.741, 0.2795, 0.4942], ["Ga", 0.5305, 0.5415, 0.4745], ["In", 0.7542, 0.7419, 0.4784], ["Sb", 0.1239, 0.3654, 0.4378], ["Sb", 0.3864, 0.1352, 0.4293], ["Sb", 0.1118, 0.8763, 0.4299], ["Sb", 0.3789, 0.6338, 0.4329], ["Sb", 0.6173, 0.379, 0.4343], ["Sb", 0.8729, 0.1299, 0.4413], ["Sb", 0.6202, 0.8784, 0.4341], ["Sb", 0.8866, 0.6229, 0.4294], ["Ga", 0.999, 0.2474, 0.3885], ["In", 0.2512, 0.0041, 0.3842], ["Ga", 0.0011, 0.7495, 0.3826], ["In", 0.2464, 0.4962, 0.3867], ["Ga", 0.5037, 0.254, 0.3834], ["In", 0.7543, 0.0052, 0.3865], ["Ga", 0.5023, 0.7529, 0.3852], ["In", 0.7496, 0.4982, 0.3834], ["Sb", 0.1164, 0.125, 0.3366], ["Sb", 0.3836, 0.375, 0.3366], ["Sb", 0.1164, 0.625, 0.3366], ["Sb", 0.3836, 0.875, 0.3366], ["Sb", 0.6164, 0.125, 0.3366], ["Sb", 0.8836, 0.375, 0.3366], ["Sb", 0.6164, 0.625, 0.3366], ["Sb", 0.8836, 0.875, 0.3366], ["Ga", 0.0, 0.0, 0.2885], ["In", 0.25, 0.25, 0.2885], ["Ga", 0.0, 0.5, 0.2885], ["In", 0.25, 0.75, 0.2885], ["Ga", 0.5, 0.0, 0.2885], ["In", 0.75, 0.25, 0.2885], ["Ga", 0.5, 0.5, 0.2885], ["In", 0.75, 0.75, 0.2885], ["Sb", 0.1164, 0.375, 0.2404], ["Sb", 0.3836, 0.125, 0.2404], ["Sb", 0.1164, 0.875, 0.2404], ["Sb", 0.3836, 0.625, 0.2404], ["Sb", 0.6164, 0.375, 0.2404], ["Sb", 0.8836, 0.125, 0.2404], ["Sb", 0.6164, 0.875, 0.2404], ["Sb", 0.8836, 0.625, 0.2404], ["Ga", 0.0, 0.25, 0.1924], ["In", 0.25, 0.0, 0.1924], ["Ga", 0.0, 0.75, 0.1924], ["In", 0.25, 0.5, 0.1924], ["Ga", 0.5, 0.25, 0.1924], ["In", 0.75, 0.0, 0.1924], ["Ga", 0.5, 0.75, 0.1924], ["In", 0.75, 0.5, 0.1924], ["Sb", 0.1164, 0.125, 0.1443], ["Sb", 0.3836, 0.375, 0.1443], ["Sb", 0.1164, 0.625, 0.1443], ["Sb", 0.3836, 0.875, 0.1443], ["Sb", 0.6164, 0.125, 0.1443], ["Sb", 0.8836, 0.375, 0.1443], ["Sb", 0.6164, 0.625, 0.1443], ["Sb", 0.8836, 0.875, 0.1443], ["Ga", 0.0042, 0.997, 0.0953], ["In", 0.2526, 0.2475, 0.0941], ["Ga", 0.9931, 0.5095, 0.0959], ["In", 0.2518, 0.7482, 0.0938], ["Ga", 0.4964, 0.0012, 0.0994], ["In", 0.7506, 0.2484, 0.0944], ["Ga", 0.4945, 0.5049, 0.0964], ["In", 0.7506, 0.7474, 0.0948], ["Sb", 0.1176, 0.3902, 0.0498], ["Sb", 0.3796, 0.1033, 0.0469], ["Sb", 0.1178, 0.8713, 0.0421], ["Sb", 0.4046, 0.6423, 0.0437], ["Sb", 0.6023, 0.3732, 0.05], ["Sb", 0.8898, 0.1206, 0.049], ["Sb", 0.6115, 0.8802, 0.0516], ["Sb", 0.8763, 0.6263, 0.042], ["Ga", 0.9847, 0.2768, 0.0065], ["In", 0.2895, 0.9436, 0.9893], ["Ga", 0.9696, 0.7773, 0.9941], ["In", 0.2425, 0.5356, 0.0053], ["Ga", 0.5232, 0.2123, 0.0053], ["In", 0.7277, 0.0159, 0.0042], ["Ga", 0.5242, 0.7803, 0.9897], ["In", 0.7623, 0.4608, 0.0019], ["O", 0.426, 0.8474, 0.7356], ["O", 0.8369, 0.6654, 0.88], ["O", 0.4401, 0.4731, 0.6765], ["O", 0.1861, 0.7831, 0.6161], ["Zr", 0.3813, 0.8429, 0.8948], ["O", 0.5854, 0.2269, 0.6229], ["N", 0.3475, 0.359, 0.6171], ["O", 0.4078, 0.1976, 0.8763], ["Zr", 0.6335, 0.2087, 0.8397], ["Zr", 0.8921, 0.6106, 0.5709], ["Zr", 0.6133, 0.6539, 0.556], ["O", 0.302, 0.3393, 0.9437], ["Zr", 0.8691, 0.3169, 0.8391], ["O", 0.8238, 0.9344, 0.8042], ["Zr", 0.4193, 0.0612, 0.8403], ["O", 0.8914, 0.3584, 0.492], ["N", 0.2233, 0.8218, 0.9079], ["Zr", 0.0421, 0.7217, 0.6487], ["N", 0.2334, 0.108, 0.5258], ["Zr", 0.7761, 0.6971, 0.6731], ["Zr", 0.0098, 0.4487, 0.6556], ["O", 0.8033, 0.7073, 0.8], ["Zr", 0.1091, 0.1113, 0.5617], ["Zr", 0.4165, 0.0371, 0.6628], ["O", 0.9501, 0.1748, 0.7309], ["Zr", 0.3898, 0.7725, 0.7921], ["Zr", 0.0042, 0.2107, 0.9114], ["N", 0.5678, 0.5915, 0.7197], ["O", 0.4145, 0.8435, 0.9601], ["O", 0.6205, 0.8078, 0.5635], ["N", 0.9252, 0.4686, 0.8161], ["Zr", 0.1814, 0.4028, 0.7468], ["Zr", 0.683, 0.4628, 0.7193], ["O", 0.2055, 0.7676, 0.5368], ["O", 0.182, 0.2164, 0.6018], ["Zr", 0.7975, 0.1631, 0.5995], ["Zr", 0.9184, 0.5139, 0.7542], ["Zr", 0.6539, 0.681, 0.7656], ["O", 0.5085, 0.5098, 0.5283], ["Zr", 0.1302, 0.9588, 0.8982], ["O", 0.4501, 0.5013, 0.896], ["N", 0.5875, 0.0537, 0.8543], ["Zr", 0.1016, 0.4279, 0.8384], ["O", 0.8708, 0.8714, 0.9741], ["Zr", 0.3821, 0.3045, 0.8202], ["Zr", 0.2829, 0.5134, 0.6491], ["O", 0.1541, 0.3962, 0.6386], ["O", 0.0345, 0.0857, 0.8783], ["Zr", 0.2525, 0.2452, 0.6542], ["O", 0.8716, 0.1167, 0.9361], ["O", 0.5333, 0.7644, 0.8864], ["O", 0.2243, 0.0418, 0.9421], ["O", 0.7304, 0.5519, 0.5753], ["O", 0.6209, 0.6483, 0.4935], ["N", 0.7583, 0.8612, 0.8774], ["O", 0.1424, 0.5111, 0.8884], ["O", 0.3581, 0.912, 0.4943], ["Zr", 0.6092, 0.4262, 0.8922], ["O", 0.8455, 0.0935, 0.6522], ["Zr", 0.4214, 0.5289, 0.7395], ["Zr", 0.9097, 0.8026, 0.853], ["Zr", 0.1016, 0.1217, 0.7271], ["O", 0.2542, 0.5887, 0.9447], ["Zr", 0.6698, 0.923, 0.825], ["Zr", 0.5472, 0.1328, 0.5742], ["O", 0.9088, 0.442, 0.6019], ["O", 0.0483, 0.0378, 0.6781], ["O", 0.2584, 0.5423, 0.5865], ["Zr", 0.1351, 0.1659, 0.8319], ["N", 0.7816, 0.1943, 0.8124], ["O", 0.8641, 0.2929, 0.8996], ["Zr", 0.0928, 0.8472, 0.5671], ["N", 0.2263, 0.7917, 0.7865], ["O", 0.5523, 0.9219, 0.6616], ["Zr", 0.8402, 0.9563, 0.9245], ["Zr", 0.6876, 0.7285, 0.9052], ["N", 0.4244, 0.0654, 0.6021], ["N", 0.0075, 0.8321, 0.7962], ["O", 0.778, 0.2871, 0.6394], ["O", 0.6421, 0.2276, 0.901], ["Zr", 0.5682, 0.0837, 0.9206], ["O", 0.1813, 0.2626, 0.7118], ["N", 0.58, 0.8125, 0.7921], ["O", 0.1861, 0.9829, 0.5909], ["O", 0.484, 0.6372, 0.5917], ["O", 0.653, 0.17, 0.983], ["O", 0.6318, 0.7195, 0.961], ["O", 0.2672, 0.4901, 0.7103], ["N", 0.8572, 0.3308, 0.9876], ["Zr", 0.2933, 0.4603, 0.9086], ["Zr", 0.8664, 0.0791, 0.7738], ["O", 0.0696, 0.2386, 0.9639], ["Zr", 0.581, 0.9029, 0.7316], ["Zr", 0.6005, 0.1688, 0.7416], ["O", 0.356, 0.7105, 0.8539], ["O", 0.1951, 0.9982, 0.8433], ["Zr", 0.3443, 0.9892, 0.5538], ["O", 0.4018, 0.2077, 0.6753], ["Zr", 0.545, 0.586, 0.6505], ["O", 0.49, 0.0429, 0.5256], ["O", 0.9704, 0.5145, 0.5315], ["O", 0.1511, 0.8016, 0.6907], ["O", 0.942, 0.1814, 0.5732], ["Zr", 0.1369, 0.682, 0.9114], ["O", 0.8076, 0.6008, 0.7219], ["O", 0.1429, 0.5226, 0.7895], ["Zr", 0.885, 0.7995, 0.7545], ["O", 0.9018, 0.6262, 0.6387], ["O", 0.0416, 0.7001, 0.9556], ["Zr", 0.3098, 0.1831, 0.926], ["O", 0.3632, 0.3971, 0.7702], ["O", 0.681, 0.4045, 0.9448], ["O", 0.3107, 0.3594, 0.5304], ["O", 0.1613, 0.3093, 0.7957], ["O", 0.192, 0.2067, 0.8891], ["Zr", 0.3076, 0.7688, 0.699], ["O", 0.283, 0.3981, 0.8519], ["O", 0.1163, 0.5847, 0.6551], ["N", 0.7091, 0.7932, 0.7232], ["N", 0.0268, 0.972, 0.534], ["O", 0.3796, 0.8462, 0.5766], ["Zr", 0.1374, 0.9328, 0.7898], ["N", 0.9818, 0.8872, 0.8961], ["N", 0.5956, 0.3201, 0.7135], ["O", 0.4839, 0.6136, 0.7975], ["O", 0.3051, 0.1613, 0.811], ["O", 0.923, 0.7815, 0.6912], ["O", 0.7541, 0.1482, 0.7291], ["O", 0.9889, 0.6579, 0.7549], ["Zr", 0.5024, 0.3205, 0.6593], ["Zr", 0.7848, 0.558, 0.8374], ["Zr", 0.647, 0.8819, 0.6157], ["O", 0.6848, 0.0445, 0.5876], ["O", 0.5312, 0.3483, 0.844], ["O", 0.3967, 0.906, 0.8315], ["O", 0.0876, 0.3146, 0.5436], ["Zr", 0.4889, 0.6237, 0.8584], ["O", 0.4174, 0.004, 0.9005], ["Zr", 0.45, 0.392, 0.562], ["O", 0.2494, 0.0863, 0.6647], ["Zr", 0.8484, 0.2471, 0.6936], ["O", 0.9779, 0.3025, 0.6644], ["N", 0.026, 0.2894, 0.853], ["Zr", 0.7684, 0.2508, 0.9479], ["O", 0.5164, 0.0629, 0.7127], ["N", 0.0438, 0.0836, 0.7875], ["O", 0.4574, 0.1689, 0.9568], ["O", 0.0081, 0.7164, 0.5829], ["O", 0.5555, 0.4351, 0.6096], ["O", 0.8124, 0.7072, 0.5355], ["O", 0.8316, 0.3881, 0.725], ["Zr", 0.9321, 0.3419, 0.5522], ["O", 0.0568, 0.6899, 0.8557], ["N", 0.7618, 0.2941, 0.5585], ["O", 0.0201, 0.8877, 0.6291], ["N", 0.3524, 0.6653, 0.654], ["O", 0.5178, 0.2671, 0.5421], ["O", 0.0373, 0.4528, 0.72], ["Zr", 0.9068, 0.9522, 0.6689], ["O", 0.7108, 0.525, 0.7825], ["O", 0.644, 0.0106, 0.7704], ["O", 0.7359, 0.4027, 0.8546], ["O", 0.6414, 0.7177, 0.6383], ["Zr", 0.1697, 0.9438, 0.6554], ["Zr", 0.3193, 0.7113, 0.5921], ["Zr", 0.7178, 0.4136, 0.6081], ["N", 0.6801, 0.9876, 0.9422], ["N", 0.6949, 0.5112, 0.6595], ["Zr", 0.1054, 0.691, 0.7972], ["O", 0.3423, 0.6608, 0.7445], ["O", 0.3274, 0.9034, 0.6652], ["N", 0.6441, 0.5825, 0.8739], ["O", 0.5141, 0.1882, 0.7953], ["Zr", 0.2083, 0.3764, 0.5766], ["O", 0.1863, 0.9897, 0.7362], ["O", 0.887, 0.9568, 0.7297], ["O", 0.7897, 0.863, 0.6386]]}, "structure_after_r2scan": {"lattice_angstrom": [[12.697, 0.0, 0.0], [0.0, 12.697, 0.0], [0.0, 0.0, 33.006]], "sites_fractional": [["Ga", 0.0035, 0.994, 0.4804], ["In", 0.2585, 0.2457, 0.4884], ["Ga", 0.9722, 0.4854, 0.4748], ["In", 0.2713, 0.7896, 0.4798], ["Ga", 0.4764, 0.9941, 0.474], ["In", 0.7477, 0.2781, 0.4903], ["Ga", 0.5299, 0.547, 0.4759], ["In", 0.7535, 0.7453, 0.4811], ["Sb", 0.122, 0.3709, 0.4376], ["Sb", 0.3872, 0.1431, 0.4303], ["Sb", 0.1172, 0.8786, 0.4298], ["Sb", 0.3815, 0.6392, 0.4332], ["Sb", 0.6154, 0.3834, 0.4353], ["Sb", 0.8768, 0.1312, 0.4409], ["Sb", 0.6213, 0.8804, 0.4353], ["Sb", 0.8866, 0.633, 0.4294], ["Ga", 0.0011, 0.2504, 0.3878], ["In", 0.2554, 0.0092, 0.3846], ["Ga", 0.0048, 0.7537, 0.3821], ["In", 0.2493, 0.4992, 0.3872], ["Ga", 0.5064, 0.2573, 0.3832], ["In", 0.7552, 0.0059, 0.3867], ["Ga", 0.5048, 0.7552, 0.385], ["In", 0.7508, 0.5005, 0.3846], ["Sb", 0.1164, 0.125, 0.3366], ["Sb", 0.3836, 0.375, 0.3366], ["Sb", 0.1164, 0.625, 0.3366], ["Sb", 0.3836, 0.875, 0.3366], ["Sb", 0.6164, 0.125, 0.3366], ["Sb", 0.8836, 0.375, 0.3366], ["Sb", 0.6164, 0.625, 0.3366], ["Sb", 0.8836, 0.875, 0.3366], ["Ga", 0.0, 0.0, 0.2885], ["In", 0.25, 0.25, 0.2885], ["Ga", 0.0, 0.5, 0.2885], ["In", 0.25, 0.75, 0.2885], ["Ga", 0.5, 0.0, 0.2885], ["In", 0.75, 0.25, 0.2885], ["Ga", 0.5, 0.5, 0.2885], ["In", 0.75, 0.75, 0.2885], ["Sb", 0.1164, 0.375, 0.2404], ["Sb", 0.3836, 0.125, 0.2404], ["Sb", 0.1164, 0.875, 0.2404], ["Sb", 0.3836, 0.625, 0.2404], ["Sb", 0.6164, 0.375, 0.2404], ["Sb", 0.8836, 0.125, 0.2404], ["Sb", 0.6164, 0.875, 0.2404], ["Sb", 0.8836, 0.625, 0.2404], ["Ga", 0.0, 0.25, 0.1924], ["In", 0.25, 0.0, 0.1924], ["Ga", 0.0, 0.75, 0.1924], ["In", 0.25, 0.5, 0.1924], ["Ga", 0.5, 0.25, 0.1924], ["In", 0.75, 0.0, 0.1924], ["Ga", 0.5, 0.75, 0.1924], ["In", 0.75, 0.5, 0.1924], ["Sb", 0.1164, 0.125, 0.1443], ["Sb", 0.3836, 0.375, 0.1443], ["Sb", 0.1164, 0.625, 0.1443], ["Sb", 0.3836, 0.875, 0.1443], ["Sb", 0.6164, 0.125, 0.1443], ["Sb", 0.8836, 0.375, 0.1443], ["Sb", 0.6164, 0.625, 0.1443], ["Sb", 0.8836, 0.875, 0.1443], ["Ga", 0.0058, 0.9956, 0.0949], ["In", 0.2507, 0.2495, 0.0943], ["Ga", 0.9948, 0.5093, 0.0954], ["In", 0.2506, 0.7491, 0.093], ["Ga", 0.4961, 0.001, 0.0993], ["In", 0.7503, 0.2485, 0.0945], ["Ga", 0.4959, 0.504, 0.0962], ["In", 0.7515, 0.7459, 0.0947], ["Sb", 0.1186, 0.3906, 0.0488], ["Sb", 0.3761, 0.1027, 0.0479], ["Sb", 0.1175, 0.8708, 0.0409], ["Sb", 0.4055, 0.6416, 0.0437], ["Sb", 0.6015, 0.3721, 0.0493], ["Sb", 0.8899, 0.1196, 0.0493], ["Sb", 0.6111, 0.8792, 0.0523], ["Sb", 0.8762, 0.6244, 0.0416], ["Ga", 0.9855, 0.2746, 0.0065], ["In", 0.2901, 0.9459, 0.9896], ["Ga", 0.9697, 0.7731, 0.9934], ["In", 0.2439, 0.5358, 0.0044], ["Ga", 0.5218, 0.2074, 0.0063], ["In", 0.7274, 0.0152, 0.0052], ["Ga", 0.521, 0.7814, 0.9901], ["In", 0.7631, 0.4574, 0.0018], ["O", 0.4261, 0.8512, 0.7356], ["O", 0.8403, 0.6725, 0.8817], ["O", 0.4358, 0.4809, 0.6769], ["O", 0.185, 0.7876, 0.6161], ["Zr", 0.3817, 0.8449, 0.8938], ["O", 0.5848, 0.2628, 0.6163], ["N", 0.3421, 0.3648, 0.6177], ["O", 0.4088, 0.1977, 0.878], ["Zr", 0.6382, 0.2042, 0.8416], ["Zr", 0.8864, 0.6091, 0.5726], ["Zr", 0.6182, 0.6591, 0.5576], ["O", 0.3041, 0.3429, 0.9431], ["Zr", 0.8735, 0.3216, 0.8404], ["O", 0.8252, 0.9372, 0.8028], ["Zr", 0.4169, 0.0651, 0.84], ["O", 0.8916, 0.3667, 0.4893], ["N", 0.2232, 0.8262, 0.9067], ["Zr", 0.0438, 0.7278, 0.6488], ["N", 0.235, 0.1151, 0.5253], ["Zr", 0.7802, 0.7176, 0.6732], ["Zr", 0.0025, 0.4638, 0.6539], ["O", 0.8058, 0.7136, 0.8004], ["Zr", 0.1112, 0.1114, 0.5612], ["Zr", 0.4175, 0.0427, 0.6619], ["O", 0.9492, 0.1805, 0.7296], ["Zr", 0.3939, 0.7763, 0.7915], ["Zr", 0.0092, 0.2113, 0.9115], ["N", 0.569, 0.593, 0.7192], ["O", 0.4125, 0.847, 0.9607], ["O", 0.6189, 0.8162, 0.5638], ["N", 0.9283, 0.4748, 0.8169], ["Zr", 0.1555, 0.4104, 0.7423], ["Zr", 0.6748, 0.4566, 0.719], ["O", 0.2081, 0.7665, 0.537], ["O", 0.1757, 0.2266, 0.5998], ["Zr", 0.8099, 0.1629, 0.5963], ["Zr", 0.8997, 0.5257, 0.7549], ["Zr", 0.658, 0.6814, 0.7635], ["O", 0.5018, 0.5202, 0.5293], ["Zr", 0.1331, 0.9665, 0.8979], ["O", 0.4511, 0.504, 0.8938], ["N", 0.5877, 0.0513, 0.8554], ["Zr", 0.102, 0.4379, 0.8365], ["O", 0.8707, 0.8677, 0.9742], ["Zr", 0.3933, 0.309, 0.8222], ["Zr", 0.2791, 0.5186, 0.6509], ["O", 0.149, 0.4066, 0.6385], ["O", 0.031, 0.0877, 0.8769], ["Zr", 0.2516, 0.25, 0.6522], ["O", 0.8757, 0.1154, 0.9392], ["O", 0.5358, 0.7686, 0.8869], ["O", 0.2259, 0.0428, 0.944], ["O", 0.7265, 0.5421, 0.576], ["O", 0.6216, 0.6514, 0.4948], ["N", 0.7618, 0.8665, 0.8776], ["O", 0.1488, 0.5213, 0.8857], ["O", 0.3631, 0.9193, 0.4953], ["Zr", 0.614, 0.4313, 0.8932], ["O", 0.8539, 0.0993, 0.651], ["Zr", 0.4214, 0.5328, 0.7406], ["Zr", 0.9126, 0.8083, 0.853], ["Zr", 0.1022, 0.1288, 0.7271], ["O", 0.2542, 0.5896, 0.9445], ["Zr", 0.671, 0.9248, 0.8241], ["Zr", 0.552, 0.1464, 0.5714], ["O", 0.9192, 0.4471, 0.5988], ["O", 0.0541, 0.039, 0.6791], ["O", 0.2588, 0.5508, 0.5882], ["Zr", 0.1368, 0.1767, 0.8309], ["N", 0.7864, 0.1958, 0.8144], ["O", 0.8658, 0.2886, 0.9002], ["Zr", 0.0937, 0.8457, 0.5665], ["N", 0.2274, 0.7985, 0.7852], ["O", 0.5532, 0.9233, 0.6608], ["Zr", 0.8438, 0.9571, 0.9255], ["Zr", 0.6889, 0.7356, 0.9065], ["N", 0.4345, 0.0752, 0.6013], ["N", 0.0117, 0.8406, 0.7964], ["O", 0.7804, 0.283, 0.6352], ["O", 0.6463, 0.2184, 0.9032], ["Zr", 0.5677, 0.0778, 0.9213], ["O", 0.1764, 0.2674, 0.7088], ["N", 0.5819, 0.8156, 0.7906], ["O", 0.1887, 0.9863, 0.5892], ["O", 0.4832, 0.6556, 0.5922], ["O", 0.6541, 0.1687, 0.9862], ["O", 0.6301, 0.7227, 0.9619], ["O", 0.2683, 0.4824, 0.7133], ["N", 0.8576, 0.3283, 0.9883], ["Zr", 0.2953, 0.4635, 0.907], ["Zr", 0.8703, 0.087, 0.7739], ["O", 0.0725, 0.2365, 0.9649], ["Zr", 0.5805, 0.9069, 0.7315], ["Zr", 0.598, 0.1707, 0.7425], ["O", 0.3599, 0.7127, 0.8532], ["O", 0.1999, 0.0058, 0.8432], ["Zr", 0.3496, 0.9973, 0.5536], ["O", 0.4032, 0.2132, 0.6733], ["Zr", 0.5432, 0.5896, 0.6498], ["O", 0.4968, 0.0522, 0.5251], ["O", 0.9602, 0.5264, 0.5291], ["O", 0.1498, 0.8109, 0.6908], ["O", 0.9527, 0.1877, 0.5699], ["Zr", 0.1364, 0.6857, 0.9098], ["O", 0.7949, 0.6063, 0.7185], ["O", 0.1441, 0.5309, 0.7873], ["Zr", 0.8882, 0.8125, 0.756], ["O", 0.9057, 0.6232, 0.6412], ["O", 0.0433, 0.6976, 0.9555], ["Zr", 0.3105, 0.1863, 0.9267], ["O", 0.3993, 0.4089, 0.7767], ["O", 0.6817, 0.4007, 0.9457], ["O", 0.3028, 0.3694, 0.5304], ["O", 0.1481, 0.3181, 0.7915], ["O", 0.189, 0.1985, 0.8908], ["Zr", 0.3051, 0.7748, 0.7005], ["O", 0.2787, 0.3921, 0.8519], ["O", 0.1185, 0.5931, 0.6587], ["N", 0.7111, 0.8005, 0.7226], ["N", 0.0287, 0.9725, 0.5336], ["O", 0.3751, 0.8569, 0.5778], ["Zr", 0.1435, 0.9404, 0.7901], ["N", 0.9854, 0.8901, 0.8968], ["N", 0.5836, 0.3189, 0.7154], ["O", 0.4915, 0.6225, 0.7967], ["O", 0.3047, 0.1728, 0.8119], ["O", 0.9258, 0.7907, 0.6909], ["O", 0.7521, 0.1547, 0.7296], ["O", 0.9817, 0.6655, 0.755], ["Zr", 0.4976, 0.3345, 0.6597], ["Zr", 0.7906, 0.5644, 0.8398], ["Zr", 0.6472, 0.8956, 0.6137], ["O", 0.685, 0.0535, 0.5887], ["O", 0.5421, 0.3447, 0.8478], ["O", 0.3972, 0.9093, 0.831], ["O", 0.0858, 0.3355, 0.5403], ["Zr", 0.4939, 0.628, 0.8575], ["O", 0.416, 0.0043, 0.9], ["Zr", 0.4416, 0.3991, 0.5608], ["O", 0.2529, 0.09, 0.6607], ["Zr", 0.846, 0.2522, 0.6919], ["O", 0.9713, 0.3186, 0.6659], ["N", 0.0321, 0.2989, 0.8552], ["Zr", 0.7705, 0.2444, 0.9485], ["O", 0.5153, 0.065, 0.7124], ["N", 0.0435, 0.0924, 0.788], ["O", 0.4567, 0.16, 0.9584], ["O", 0.0032, 0.7194, 0.5832], ["O", 0.537, 0.4568, 0.6068], ["O", 0.7958, 0.7078, 0.5405], ["O", 0.8236, 0.3891, 0.7263], ["Zr", 0.9317, 0.3492, 0.5493], ["O", 0.0569, 0.6936, 0.854], ["N", 0.763, 0.287, 0.555], ["O", 0.0213, 0.8937, 0.6279], ["N", 0.3501, 0.6702, 0.6554], ["O", 0.5125, 0.2775, 0.5389], ["O", 0.0202, 0.4684, 0.7192], ["Zr", 0.9117, 0.9591, 0.6686], ["O", 0.7244, 0.53, 0.7829], ["O", 0.6414, 0.0139, 0.771], ["O", 0.7447, 0.4107, 0.858], ["O", 0.6536, 0.71, 0.6353], ["Zr", 0.1732, 0.9478, 0.6532], ["Zr", 0.3246, 0.7155, 0.593], ["Zr", 0.6942, 0.3986, 0.6046], ["N", 0.6817, 0.9846, 0.9437], ["N", 0.6729, 0.4796, 0.659], ["Zr", 0.105, 0.6973, 0.7951], ["O", 0.3409, 0.6652, 0.7454], ["O", 0.3284, 0.9076, 0.6659], ["N", 0.6476, 0.5884, 0.8753], ["O", 0.5144, 0.187, 0.798], ["Zr", 0.2005, 0.3875, 0.5771], ["O", 0.1948, 0.0046, 0.7388], ["O", 0.8893, 0.965, 0.7293], ["O", 0.7881, 0.8733, 0.6394]]}, "definitions": "The barrier for holes is the channel's valence edge less the insulator's, and that for electrons is the insulator's conduction edge less the channel's. By our own rule, the glass's valence edge passes over one filled level for every 20 anions, which in oxides usually puts it 0.2 to 0.7 eV under the highest, and with nitrogen can put it further. Its conduction edge passes over up to as many empty levels that are spread over fewer than ten atoms.", "notes_on_the_results": {"caveats": ["The channel has next to no gap in this calculation, and any that the real one has would lower the barrier for electrons."]}, "run_times": ["r²SCAN and HSE06 on the channel's crystal in our DFT code (8 atoms): 296 s on 16 vCPUs (Intel Xeon).", "melt, quench and vibrations of the glass with PET-MAD, 6 runs (101 atoms): 2,112 to 2,162 s each on 4 vCPUs (AMD EPYC).", "r²SCAN relaxation of the glass in our DFT code, 6 runs (101 atoms): 88 to 740 s each on 16 vCPUs (AMD EPYC).", "levels of the glass in our DFT code, once with HSE06 and twice with dielectric-dependent PBE0, 6 runs (101 atoms): 194 to 850 s each on 16 vCPUs (AMD EPYC, Intel Xeon).", "melt and quench of the insulator on the channel with PET-MAD, 10 runs (265 atoms): 562 to 1,323 s each on 16 vCPUs (AMD EPYC, Intel Xeon).", "r²SCAN relaxation of the stack in our DFT code, 10 runs (265 atoms): 295 to 1,290 s each on 16 vCPUs (AMD EPYC, Intel Xeon)."]}